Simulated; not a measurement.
{"fragment": "SiH4", "formula": "SiH4", "covered_by": "Cl*, 10 in the cell, or 7.3 a nm²", "face": "C54-TiSi₂(111)", "about": "Part of a network of reactions for the thermal atomic layer deposition of TiSi2 on itself. The slab was cut from the crystal at rev-vdW-DF2's lattice (a = 4.805, b = 8.267, c = 8.541 Å), and is 6.9 Å thick, with its lowest 42% of atoms held and Si outermost. In rev-vdW-DF2 it had the lowest surface energy of 26 endings of 9 low-index faces that aren't polar, each in its smallest cell, at chemical potentials midway between those of the film's equilibria with its two neighbouring solids. In rev-vdW-DF2's tests of this slab with Cl, CO and an adatom, a finer k-mesh than the energies' moved an energy of adsorption by up to 0.01 eV (1.1%), a wider cell (where the site was the same) by 0.006 eV (0.5%), and more held layers by 0.04 eV (3.5%), where the percentages are of those energies' mean size. The film is taken to be this form of the crystal, though it may grow in another, or be amorphous.", "method": "Plane-wave PAW DFT in our DFT code. rev-vdW-DF2 made the structures and vibrations, from starts that learned potentials proposed, and r²SCAN+rVV10, optB88-vdW and RPBE are single points on those structures. optB88-vdW is close kin to rev-vdW-DF2, so their agreement shows little. RPBE has no dispersion, so it binds large fragments too weakly, to the slab and to each other. A star marks what is adsorbed. Energies are electronic, with no zero-point energy unless they say so. PET-MAD ran with D3 dispersion. The slab is Ti24Si48, with its lowest 30 atoms held, in a cell of 1.36 nm² by 25 Å, with a dipole correction. Its k-mesh is 2×2 shifted for structures and 3×3 for energies, which are extrapolated from a Gaussian smearing of 0.2 eV. Each energy had a search for lower electronic states. rev-vdW-DF2's also tested for a magnet, and the other methods have spin only where it found one. In a bond or a structure the slab's atoms are marked (s) and the layer's (l), and z is from the slab's highest atom under the layer alone. Atoms count as bonded within 1.22 times the sum of their covalent radii plus 0.1 Å, and hollows of different stacking aren't told apart. Wavenumbers are with the slab held still, so by the reduced mass the stretch of a bond to one of its atoms is too low, by up to about half where that atom is much the lighter. The layer is held still too, so the stretch of a heavy atom's bond to one of its light atoms can be several times too low. The layer's copies are spectators, and whatever the equation names is added to them. Every structure has that same count, which stay whole on the slab but are arranged anew, and its energy is taken against the layer alone, as its own search arranged it, which needn't be the lowest way. What is added can squeeze the spectators into the rest of a small cell, which can cost more than on a wide face at this coverage. Only a metal atom that is added, bare or in a complex, may bond to spectators, and not if one of its ligands is their like. Any other bond to one counts as another species, and so as another step. Whether such a layer would form, or last at a process's temperature, isn't tested here.", "the_layer_alone_in_rev-vdW-DF2": {"copies_by_their_bonds": {"Cl to 1 Si and 1 Ti": 5, "Cl to 1 Si": 4, "Cl to 1 Si and 2 Ti": 1}, "it_rebuilds_the_face": "It moves atoms of the slab by up to about 1.2 Å."}, "known_errors": ["Against 9 binding energies of H, O and small molecules on Ru, Rh and Ir, derived from measurements, the mean absolute error was 0.33 eV (29% of the mean size) in rev-vdW-DF2, 0.49 (43%) in r²SCAN+rVV10, 0.33 (29%) in optB88-vdW and 0.29 (25%) in RPBE. In rev-vdW-DF2, all of them were too strong. RPBE's error is mostly that of NH₃ and two alkanes, which it binds too weakly or not at all. In rev-vdW-DF2, 7 differences between them of over 0.2 eV (0.61 on average) were 25% off, and 100% had the right sign. So rev-vdW-DF2 missed our pass mark (0.2 eV and 25%, with differences under 50% off and 85% right in sign). Trends between faces are barely tested. No measured case had a halogen, a precursor or a large ligand, or was on Mo or a compound.", "That check is of clean faces. Among spectators only two values were checked, water's binding among O on Ru and CO's barrier to burning among O on Rh (with 0.44 of a layer, against the measured 0.5), and the mean absolute error was 0.18 eV (20% of the mean size) in rev-vdW-DF2, 0.33 (37%) in r²SCAN+rVV10, 0.18 (21%) in optB88-vdW and 0.27 (30%) in RPBE. These are too few for a pass.", "A lower arrangement may exist. A fragment that is no step's reactant has seldom had such a start.", "Of 161 random states and tops on covered faces, a search twice as long from another seed found one lower by over 0.1 eV for 29 (18%), by 1.12 eV at most, and only a higher one for 25. It found one for 1 of the 2 that had none.", "In 14 random cases with no spin in the narrower cells, VASP's r²SCAN+rVV10 gave the saddles' heights over their two ends within 0.008 eV of this program's on average (1.0% of their mean size), and 0.04 eV at worst."], "search": "The learned potential PET-MAD relaxed 56 starts, and then 32 changes to the lowest. The starts brought the free molecule down onto the layer or into a hole in it, or took its poses from the clean face, so a lower form may lie behind a barrier. One more had DFT's state on the clean face, held while the spectators settled. Some were set aside, as one of the slab's atoms left its site (2 starts). Another learned potential relaxed the lowest again. DFT relaxed 6 of the proposed structures.", "reaction": "SiH4(g) → SiH4*", "its_energy_eV": {"covered": {"rev-vdW-DF2": -0.28, "r²SCAN+rVV10": -0.26, "optB88-vdW": -0.36, "RPBE": 0.15, "range": "0.51 eV, 194% of their mean size (0.10 eV without RPBE)", "signs": "differ, but only by RPBE's"}}, "in_rev-vdW-DF2": {"bonded": "it lies clear of the slab", "bonds_to_the_slab_Å": "none, and the nearest contact is 3.01 Å", "own_bonds_Å": {"Si1–H2": 1.49, "Si1–H3": 1.5, "Si1–H4": 1.49, "Si1–H5": 1.49}, "bader_charge_e": 0.0, "bader_charges_e": {"Si1": 2.62, "H2": -0.65, "H3": -0.66, "H4": -0.65, "H5": -0.65}, "work_function_eV": {"the_layer_alone": 5.33, "with_it": 5.28}, "wavenumbers_cm-1": "45 62 69 96 131 180 879 882 885 942 943 2134 2169 2178 2186", "to_the_nearest_spectators_Å": ["H3–Cl(l) 3.58", "H4–Cl(l) 3.70", "Si1–Cl(l) 3.89"], "structure_Å": "Si1 0.00 0.00 3.19; H2 1.27 0.64 3.63; H3 0.19 -0.56 1.81; H4 -1.09 1.02 3.14; H5 -0.37 -1.10 4.12; Cl(l) 0.80 -4.00 1.02; Cl(l) -2.05 4.42 2.06; Cl(l) 0.77 3.19 1.10"}, "notes": ["So that value says nothing of the layer's effect, and isn't given."], "notes_on_the_results": {"doubts": ["SiH4*, with the layer, moves an atom of the slab by about 1.8 Å, so it doesn't simply lie on the face as that was cut."]}, "run_times": ["a search for a fragment's layers with the learned potential PET-MAD (96 atoms): 2,036 s on 16 vCPUs (AMD EPYC).", "anneals by molecular dynamics, and relaxations with a learned potential, and not DFT (82 atoms): 142 s on one shared H100.", "relaxations with a learned potential, and not DFT, 2 runs (82 to 87 atoms): 2 s each on one shared H100.", "rev-vdW-DF2 relaxation of a slab in our DFT code, 11 runs (82 to 87 atoms): 51 to 477 s each on 16 vCPUs (AMD EPYC, Intel Xeon).", "rev-vdW-DF2 single point on a slab in our DFT code, with a search for lower electronic states, 6 runs (82 to 87 atoms): 20 to 705 s each on 16 vCPUs (AMD EPYC, Intel Xeon).", "a search for a fragment's poses with the learned potential PET-MAD (77 atoms): 201 s on 16 vCPUs (AMD EPYC).", "a search for a fragment's poses among spectators with the learned potential PET-MAD (87 atoms): 303 s on 16 vCPUs (AMD EPYC).", "a search for spectators' places around a held fragment with the learned potential PET-MAD (87 atoms): 163 s on 16 vCPUs (Intel Xeon).", "r²SCAN+rVV10 single point on a slab in our DFT code, with a search for lower electronic states, 3 runs (82 to 87 atoms): 102 to 131 s each on 16 vCPUs (AMD EPYC).", "optB88-vdW single point on a slab in our DFT code, with a search for lower electronic states, 3 runs (82 to 87 atoms): 50 to 81 s each on 16 vCPUs (AMD EPYC, Intel Xeon).", "RPBE single point on a slab in our DFT code, with a search for lower electronic states, 3 runs (82 to 87 atoms): 69 to 124 s each on 16 vCPUs (Intel Xeon).", "rev-vdW-DF2 force constants of an adsorbate by finite differences in our DFT code (87 atoms): 350 s on 16 vCPUs (AMD EPYC)."]}